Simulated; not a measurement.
{"formula": "Rb3Na2CuP2", "space_group": "P6_3/mmc", "property": "refractive index and optical absorption", "method": {"name": "r²SCAN+rVV10 by independent particles, moved to HSE06's gap, without excitons, local fields, phonons or spin–orbit coupling", "program": "dft", "known_error": "In our tests on 54 crystals with direct gaps over 1.2 eV, it missed the refractive index measured below the gap by 3% on average, while Abbe numbers were about a quarter too high, and absorption near the edge was often only half the measured."}, "notes": ["The onsets share the error of HSE06's gap. In our tests on 80 compounds of Cu or Ag, HSE06 missed the measured gap by 0.35 eV on average, and was usually too narrow."], "caution": "The crystal's structure or ground state is in some doubt; see the notes after the results.", "values": {"refractive_index_at_long_wavelengths": 2.42, "electronic_permittivity": 5.87, "refractive_index_at_589_nm": 3.07, "refractive_index_at_589_nm_by_polarisation": {"across c": 2.83, "along c": 3.5}, "birefringence_at_long_wavelengths": 0.303, "birefringence_at_589_nm": 0.669, "abbe_number": null, "onset_of_direct_absorption_at_1_per_μm_eV": 1.65, "onset_above_band_gap_eV": 0.58, "onset_of_direct_absorption_at_10_per_μm_eV": 2.22, "direct_absorption_at_589_nm_per_μm": 6.2, "efficiency_of_an_ideal_solar_cell_0.5_μm_thick_by_direct_absorption_percent": 20.0}, "structure": {"cell": {"a": 5.338, "c": 18.992}, "sites": [["Rb", "2c", "1/3", "2/3", 0.25], ["Rb", "4f", "1/3", "2/3", 0.0504], ["Na", "4e", 0, 0, 0.1501], ["Cu", "2d", "1/3", "2/3", 0.75], ["P", "4f", "1/3", "2/3", 0.6339]], "relaxed_in": "r²SCAN+rVV10", "starting_structure": "a calculated one, made by putting other elements into a structure from the Materials Project or the Crystallography Open Database and relaxing it with the learned potential PET-OMat"}, "ground_state": {"method": "r²SCAN+rVV10", "program": "dft", "energy_above_hull_meV_per_atom": 18, "magnetic_order": "none"}, "notes_on_the_results": {"notes": ["Every transition is moved up by 0.39 eV, which makes the least direct gap 1.07 eV, as in HSE06. That is also its band gap.", "The transition across r²SCAN+rVV10's least direct gap, at Γ, is forbidden or nearly so: its Kane energy 2|p|²/m is under 0.01 eV. The first transition at that point whose mean Kane energy is 1 eV or more lies 0.99 eV higher.", "Direct absorption that is under 1 per μm, but can still matter in a thick piece, begins at the least direct gap of 1.07 eV.", "Some polarisation reaches 1 per μm at 1.60 eV, and at 1.77 eV all of them do, a spread of 0.17 eV. By axis, it is first reached at 1.60 eV across c and 1.77 eV along c.", "Up to 8 eV, the mean ε₂, smoothed by 0.1 eV, has peaks of 6.6 at 2.5 eV, 8.5 at 3.6 eV and 8.4 at 4.5 eV.", "Light of 589 nm lies above the direct gap, so the index there is the real part of a complex one, which we haven't tested and which can change fast with the wavelength. The mean index doesn't rise from 656 nm to 486, where it is 2.92 and 2.56, so it has no Abbe number.", "Sunlight (AM1.5G) offers 45.0 mA/cm² above the band gap of 1.07 eV, of which a film 500 nm thick on a mirror, with no reflection at its front, absorbs 28.5. With only the radiative loss of a perfect absorber with that gap, a film's efficiency would be 20.0%.", "The remaining notes are on the crystal's structure and ground state.", "At its size, the gap in r²SCAN+rVV10 is typically 20 to 40% too narrow, by our tests, and can be under half the real one."]}, "run_times": {"this_property": ["HSE06 single point with band energies (16 atoms, 50 k-points, bands at 4 k-points): 89 s on 16 vCPUs (Intel Xeon).", "r²SCAN+rVV10 single point with independent-particle optics (16 atoms, 98 k-points, 157 bands, k·p interpolation between the k-points): 1.8 min on 4 vCPUs (Intel Xeon).", "r²SCAN+rVV10 single point with independent-particle optics (16 atoms, 98 k-points, 1 k-point for the optics, 26 empty bands): 76 s on 4 vCPUs (Intel Xeon).", "Together these used 36 vCPU-minutes."]}}